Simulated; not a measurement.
{"formula": "Ti3Fe5P4", "space_group": "Pm", "property": "plasma frequency and Fermi velocity", "method": {"name": "r²SCAN", "program": "The DFT code and BoltzTraP2 26.3.1", "known_error": "In our tests on 28 metals, its plasma frequencies missed the measured ones by 13% in the median and were mostly too high, most of all in the magnets Fe and FeSn, at 1.7 and 2.6 times the measured."}, "notes": ["BoltzTraP2 interpolated the bands from 532 irreducible k-points. The sums over the Fermi surface are at 300 K, without spin–orbit coupling. The plasma frequency is Drude's, unscreened. All electrons are taken to have one mean free path λ, which isn't calculated. Correlations that make electrons heavier are left out.", "These are the figures of the magnetic order that is given, and can change much with that order.", "The remaining notes are on the crystal's structure and ground state.", "r²SCAN puts the magnetic metals Cr, Fe and Co too low in energy beside many of their compounds, so one that has been made can seem unstable, most of all where that element is among its competing phases.", "In square sheets of Fe in tetrahedra, r²SCAN gives moments that are too large, and often a gap. Real crystals with such sheets are mostly metals, with smaller moments or, as in FeSe and LiFeAs, no magnetic order.", "r²SCAN can give a metal moments that are too large, or that the real one lacks, and can choose the wrong order."], "structure": {"cell": {"a": 6, "b": 3.522, "c": 6.914, "beta": 91.83}, "sites": [["Ti", "1a", 0, 0, 0], ["Ti", "1a", 0.4959, 0, 0.8483], ["Ti", "1b", 0.5548, 0.5, 0.4867], ["Fe", "1a", 0.3829, 0, 0.2266], ["Fe", "1a", 0.8883, 0, 0.6058], ["Fe", "1b", 0.0582, 0.5, 0.3303], ["Fe", "1b", 0.1662, 0.5, 0.7283], ["Fe", "1b", 0.673, 0.5, 0.1131], ["P", "1a", 0.2595, 0, 0.5266], ["P", "1a", 0.7559, 0, 0.2911], ["P", "1b", 0.3026, 0.5, 0.0515], ["P", "1b", 0.788, 0.5, 0.8071]], "relaxed_in": "r²SCAN", "starting_structure": "a calculated one from the Materials Project"}, "values": {"plasma_frequency_eV": 1.3, "rms_fermi_velocity_1e5_m_per_s": 1.37, "resistivity_times_mean_free_path_1e-16_ohm_m2": 42.7, "lowest_plasma_frequency_eV": 0.88, "highest_plasma_frequency_eV": 1.63, "resistivity_times_mean_free_path_along_best_axis_1e-16_ohm_m2": 29.7, "resistivity_times_mean_free_path_along_worst_axis_1e-16_ohm_m2": 84.9}, "ground_state": {"method": "r²SCAN", "program": "dft", "energy_above_hull_meV_per_atom": 27, "magnetic_order": "antiferromagnetic"}, "notes_on_the_results": {"notes": ["The plasma frequency is 1.63 eV at 2° from the normal to the bc plane, 1.29 along b and 0.88 at 2° from c, with a root mean square of 1.30. On their own k-mesh, these sums have 0.42 states per eV and atom at the Fermi level.", "The resistivity times λ is 29.7 × 10⁻¹⁶ Ω m² at 2° from the normal to the bc plane, 40.3 along b and 84.9 at 2° from c, with a harmonic mean of 42.7.", "The remaining notes are on the crystal's structure and ground state.", "Against the structure on which the magnetic orders were first compared, the lowest one's relaxation shifts atoms by up to 0.04 Å."]}, "run_times": {"this_property": ["r²SCAN single point with band energies, 6 runs (24 atoms, 294 k-points, spin-polarised): from 1.7 min (bands at 78 k-points) to 4.8 min (bands at 320 k-points) on 16 vCPUs, summing to 20 min.", "BoltzTraP2, band interpolation and Boltzmann transport, 3 runs (24 atoms, 20 bands): from 5 s (78 irreducible k-points) to 7 s (532 irreducible k-points) on 4 vCPUs (AMD EPYC), summing to 18 s.", "Together these used 5.5 vCPU-hours."]}}